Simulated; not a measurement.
{"formula": "Tm2SiI2", "space_group": "R-3m", "property": "effective masses", "method": {"name": "r²SCAN+rVV10 without spin–orbit coupling or phonons, as the bare bands' conductivity masses, averaged over each edge's carriers at 300 K", "program": "Our DFT code and BoltzTraP2 26.3.1", "known_error": "We have no test with 4f electrons in the core, and in our tests on two lead chalcogenides, of whose gaps spin–orbit coupling takes much, masses without it were about four times the measured ones or more."}, "notes": ["A carrier's mass is the harmonic mean over directions.", "The distance to the next band is the least at one k-point, among the states within 0.1 eV of the edge.", "Real 4f levels, which are left out, can lie within the gap, and then take the place of a band edge.", "Spin–orbit coupling splits a degenerate valence top, and can make the holes' density-of-states mass lighter.", "Coordinates of k are in the reciprocal axes of the conventional cell.", "The remaining notes are on the crystal's structure and ground state.", "Tm is calculated as trivalent, with its 4f electrons held in the core, so their moment and levels are left out. Its PAW file is pslibrary's, regenerated with an added f projector that was set by agreement with VASP.", "Tm's empty 4f level may really lie below the conduction band, and narrow the gap. Tm is really divalent in salts such as its diiodide, but is held trivalent here. So this crystal may really lie above a mixture that holds Tm²⁺.", "The ground state's values with spin–orbit coupling are our DFT code's without it, plus the changes that VASP finds in r²SCAN, since our DFT code can't add it with our PAW files that hold 4f electrons in the core."], "caution": "Some of these results are doubtful; see the notes after them.", "structure": {"cell": {"a": 4.137, "c": 31.324}, "sites": [["Tm", "6c", 0, 0, 0.3816], ["Si", "3a", 0, 0, 0], ["I", "6c", 0, 0, 0.2219]], "relaxed_in": "r²SCAN+rVV10", "starting_structure": "a calculated one, made by putting other elements into a structure from the Materials Project or the Crystallography Open Database and relaxing it with the learned potential PET-OMat"}, "values": {"electron_mass_mₑ": 0.32, "electron_masses_by_direction_mₑ": {"in the ab plane": 0.21, "along c": 6.8}, "electron_density_of_states_mass_mₑ": 1.6, "effective_density_of_conduction_states_at_300_K_per_cm3": 5.2e+19, "conduction_bottom_at": "zone-boundary point k = (0.5, 0, 0.5)", "distance_to_the_next_conduction_band_eV": 2.61, "hole_mass_mₑ": 0.81, "hole_masses_by_direction_mₑ": {"in the ab plane": 0.55, "along c": 9.6}, "hole_density_of_states_mass_mₑ": 1.8, "effective_density_of_valence_states_at_300_K_per_cm3": 6e+19, "valence_top_at": "Γ", "distance_to_the_next_valence_band_eV": 0.0}, "ground_state": {"method": "r²SCAN+rVV10", "program": "our DFT code", "energy_above_hull_meV_per_atom": 0, "magnetic_order_without_4f_moments": "none"}, "notes_on_the_results": {"notes": ["Spin–orbit coupling, which is left out, takes much of r²SCAN+rVV10's gap, so the real masses may be far from these, and even several times lighter.", "Two bands meet at the valence top, to within 5 meV.", "Spin–orbit coupling, which is left out, may take much of so narrow a gap or invert it, which would make these masses false.", "The remaining notes are on the crystal's structure and ground state.", "In r²SCAN+rVV10, a gap as narrow as this crystal's is often half the real one, or less."]}, "run_times": {"this_property": ["Our DFT code, r²SCAN+rVV10 single point with band energies (5 atoms, 169 k-points, bands at 49 k-points): 10 s on 4 vCPUs (Intel Xeon).", "Our DFT code, r²SCAN+rVV10 single point with band energies, 5 runs (5 atoms, 169 k-points): from 6 s (bands at 251 k-points) to 13 s (bands at 320 k-points) on 16 vCPUs, summing to 42 s.", "BoltzTraP2, band interpolation and Boltzmann transport (5 atoms, 3 bands, 706 irreducible k-points): 27 s on 4 vCPUs (AMD EPYC).", "Together these used 14 vCPU-minutes."]}}